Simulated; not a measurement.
{"formula": "NbCuZnIn", "space_group": "Pmmm", "property": "electric field gradients and quadrupole couplings", "method": {"name": "r²SCAN", "program": "dft", "known_error": "In our tests on 74 crystals, 83 quadrupole couplings of various elements lay typically 10% from the measured ones, and within 25% four times in five, though small ones can be far off."}, "notes": ["The gradients are for atoms at rest. Vzz is the tensor's principal value of largest size. A coupling is the size of eQVzz/h, for the isotope's tabulated quadrupole moment Q (Stone, IAEA, INDC(NDS)-0833, 2021).", "Spin–orbit coupling is left out, which can move the gradients at and beside In. In our tests it moved some heavy elements' by next to nothing, and Bi's in Bi₂Se₃ by over half."], "caution": "Some of these results are doubtful; see the notes after them.", "structure": {"cell": {"a": 3.946, "b": 3.978, "c": 4.114}, "sites": [["Nb", "1a", 0, 0, 0], ["Cu", "1d", 0.5, 0, 0.5], ["Zn", "1f", 0.5, 0.5, 0], ["In", "1g", 0, 0.5, 0.5]], "relaxed_in": "r²SCAN", "starting_structure": "a calculated one from the Alexandria database"}, "values": {"sites": {"Nb": {"Vzz_1e21_V_per_m2": -3.4, "asymmetry": 0.24, "isotope": "93Nb", "quadrupole_coupling_size_MHz": 26.3, "highest_NQR_line_MHz": 4.36}, "Cu": {"Vzz_1e21_V_per_m2": 4.08, "asymmetry": 0.21, "Vzz_axis": "along b", "isotope": "63Cu", "quadrupole_coupling_size_MHz": 21.7, "highest_NQR_line_MHz": 10.9}, "Zn": {"Vzz_1e21_V_per_m2": 6.25, "asymmetry": 0.33, "isotope": "67Zn", "quadrupole_coupling_size_MHz": 18.5, "highest_NQR_line_MHz": 5.42}, "In": {"Vzz_1e21_V_per_m2": 16.2, "asymmetry": 0.16, "isotope": "115In", "quadrupole_coupling_size_MHz": 301, "highest_NQR_line_MHz": 50.1}}}, "ground_state": {"method": "r²SCAN", "program": "dft", "energy_above_hull_meV_per_atom": 81, "magnetic_order": "none"}, "notes_on_the_results": {"notes": ["By Löwdin's projections, Cu's d orbitals hold 9.71 electrons, and dxy + dx²−y² − (dxz + dyz)/2 − dz² is −0.04, with z along the axis of Vzz. These counts move charge from anions to cations, so they compare only between sites with like neighbours, and to about 0.03 electron. A positive imbalance makes Vzz more positive, but uneven p orbitals, which aren't counted, often outweigh it.", "At Nb, Zn and In, a coarser mesh of k-points may change the gradient by up to a quarter, or by 0.04 × 10²¹ V/m² where it is small."]}, "run_times": {"this_property": ["r²SCAN single point with electric field gradients, 2 runs (4 atoms): 17 s (5,880 k-points) and 53 s (15,200 k-points) on 16 vCPUs (Intel Xeon).", "r²SCAN single point (4 atoms, 3,168 k-points): 43 s on 4 vCPUs (Intel Xeon).", "Together these used 22 vCPU-minutes."]}}